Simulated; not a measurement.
{"formula": "Mg5Pd6As", "space_group": "Cmmm", "property": "Bader charges", "method": {"name": "r²SCAN, with Bader's analysis of the density", "program": "our DFT code", "known_error": "In our tests on over 100 crystals, our DFT code's and VASP's mean charges of an element differed by 0.01 e in the median, and by about 0.3 e at most, in perchlorates, where our DFT code's match a calculation with all the electrons."}, "notes": ["Sites are numbered by element in the order of the structure's list, and are given only where an element's atoms differ by 0.05 e or more.", "A Bader charge is not an oxidation state: in a salt it's usually smaller, and in an alloy it also counts how the atoms share the space.", "Our own script averages the atoms' charges, and gives any maximum of the density on a bond between two like atoms of a non-metal or metalloid to those atoms.", "Electrons between the atoms, as in an electride, count as an atom's unless the density has a maximum there."], "structure": {"cell": {"a": 4.484, "b": 13.452, "c": 6.222}, "sites": [["Mg", "2a", 0, 0, 0], ["Mg", "4i", 0, 0.3308, 0], ["Mg", "4j", 0, 0.3312, 0.5], ["Pd", "4l", 0, 0.5, 0.2536], ["Pd", "8n", 0, 0.1634, 0.255], ["As", "2d", 0, 0, 0.5]], "relaxed_in": "r²SCAN", "starting_structure": "a calculated one from the Alexandria database"}, "values": {"mean_charges_e": {"Mg": 1.59, "Pd": -1.28, "As": -0.28}, "charges_of_unlike_sites_e": {"Pd1": -1.09, "Pd2": -1.38}, "mean_basin_volumes_Å3": {"Mg": 5.5, "Pd": 23.8, "As": 17.6}}, "ground_state": {"method": "r²SCAN", "program": "our DFT code", "energy_above_hull_meV_per_atom": 36, "magnetic_order": "none"}, "run_times": {"this_property": ["Our DFT code, r²SCAN single point with Bader charges (12 atoms, 480 k-points): 13 s on 16 vCPUs (AMD EPYC)."]}}